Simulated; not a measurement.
{"formula": "SrSnF4", "space_group": "P4/nmm", "property": "Bader charges", "method": {"name": "r²SCAN+rVV10, with Bader's analysis of the density", "program": "our DFT code", "known_error": "In our tests on over 100 crystals, our DFT code's and VASP's mean charges of an element differed by 0.01 e in the median, and by about 0.3 e at most, in perchlorates, where our DFT code's match a calculation with all the electrons."}, "notes": ["A Bader charge is not an oxidation state: in a salt it's usually smaller, and in an alloy it also counts how the atoms share the space.", "Our own script averages the atoms' charges, and gives any maximum of the density on a bond between two like atoms of a non-metal or metalloid to those atoms.", "The values leave out spin–orbit coupling.", "The remaining notes are on the crystal's structure and ground state.", "The gap of a halide in r²SCAN+rVV10 is typically 25 to 35% too narrow, by our tests."], "caution": "The crystal's structure or ground state is in some doubt; see the notes after the results.", "structure": {"origin_choice": 2, "cell": {"a": 4.232, "c": 10.268}, "sites": [["Sr", "2c", 0.25, 0.25, 0.1224], ["Sn", "2c", 0.25, 0.25, 0.628], ["F", "2a", 0.75, 0.25, 0], ["F", "2c", 0.25, 0.25, 0.8291], ["F", "4f", 0.75, 0.25, 0.303]], "relaxed_in": "r²SCAN+rVV10", "starting_structure": "a calculated one from the Materials Cloud three-dimensional crystals database, as copied in the data set Massive Atomic Diversity"}, "values": {"mean_charges_e": {"Sr": 1.74, "Sn": 1.55, "F": -0.82}, "mean_basin_volumes_Å3": {"Sr": 16.4, "Sn": 22.5, "F": 13.3}}, "ground_state": {"method": "r²SCAN+rVV10", "program": "our DFT code", "energy_above_hull_meV_per_atom": 15, "magnetic_order": "none"}, "notes_on_the_results": {"notes": ["The remaining notes are on the crystal's structure and ground state.", "Learned potentials relaxed some other structures of this formula and put them higher, and DFT didn't calculate them, so one may still be lower."]}, "run_times": {"this_property": ["Our DFT code, r²SCAN+rVV10 single point with Bader charges (12 atoms, 196 k-points): 10 s on 4 vCPUs (AMD EPYC)."]}}